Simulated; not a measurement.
{"formula": "Sr2Bi2O5", "space_group": "Ima2", "property": "electronic permittivity and Born charges", "method": {"name": "HSE06 perturbation theory, with the ions held, on the structure from r²SCAN", "program": "dft", "known_error": "In our tests of HSE06 on 19 crystals without moments, the electronic permittivity was typically 2% from the measured one, and at worst 35% too low."}, "notes": ["The indices and the reflectance, at normal incidence, hold well below the gap and above the vibrations, and the polarisability is by Clausius and Mossotti's relation. A single permittivity is a mean over directions, and the single index and the reflectance follow from the mean electronic permittivity. The principal indices are listed lowest first, and the birefringence is their spread.", "Tensors have x along a and y in the plane of a and b, and a Born tensor is that of the atom at its site's listed position, with a row for each direction of the field. An element's sites are numbered in the structure's order.", "The values leave out spin–orbit coupling.", "The remaining notes are on the crystal's structure and ground state.", "With spin–orbit coupling a gap in r²SCAN is usually too narrow, so it needn't be nearer the real one than the gap without."], "caution": "Some of these results are doubtful; see the notes after them.", "values": {"electronic_permittivity": 4.58, "refractive_index": 2.14, "principal_refractive_indices": [2.11, 2.139, 2.168], "birefringence": 0.057, "reflectance_below_the_gap": 0.132, "electronic_polarisability_Å3_per_formula_unit": 20.9, "electronic_permittivity_tensor": [[4.7, 0, 0], [0, 4.57, 0], [0, 0, 4.45]], "born_charges_e": [{"site": "Sr", "mean": 2.56, "tensor": [[2.37, -0.19, -0.12], [0.09, 2.66, 0.09], [-0.03, -0.22, 2.66]]}, {"site": "Bi1", "mean": 4.41, "tensor": [[4.37, 0.18, 0], [1.36, 4.4, 0], [0, 0, 4.46]]}, {"site": "Bi2", "mean": 3.1, "tensor": [[3.58, 0, 0], [0, 3.23, -0.36], [0, -0.1, 2.51]]}, {"site": "O1", "mean": -2.19, "tensor": [[-1.67, 0, 0], [0, -3.03, -0.68], [0, -0.82, -1.86]]}, {"site": "O2", "mean": -2.67, "tensor": [[-1.7, -0.24, -0.25], [-0.34, -3.05, -1.48], [-0.2, -1.36, -3.27]]}, {"site": "O3", "mean": -2.55, "tensor": [[-3.81, 0.1, -0.54], [0.3, -1.9, 0.41], [-0.28, 0.25, -1.94]]}]}, "structure": {"cell": {"a": 15.73, "b": 6.331, "c": 6.457}, "sites": [["Sr", "8c", 0.1205, 0.0137, 0], ["Bi", "4a", 0, 0, 0.4674], ["Bi", "4b", 0.25, 0.5129, 0.0379], ["O", "4b", 0.25, 0.2064, 0.9247], ["O", "8c", 0.0456, 0.2093, 0.7039], ["O", "8c", 0.146, 0.6363, 0.8644]], "relaxed_in": "r²SCAN", "starting_structure": "a calculated one from the Alexandria database"}, "ground_state": {"method": "r²SCAN", "program": "dft", "energy_above_hull_meV_per_atom": 121, "magnetic_order": "none"}, "notes_on_the_results": {"notes": ["Those differ slightly, which adds to the error of any difference between the runs, and can by itself fail a check.", "The field's k-mesh was a little too coarse. So HSE06's response is corrected by two thirds of the change that r²SCAN shows from that mesh to a converged one, since HSE06's electronic permittivity changed by about that share in our tests. Uncorrected, the mean electronic permittivity is 4.49.", "The structure's stability wasn't tested in HSE06. In r²SCAN a vibration at Γ is imaginary, at 100i cm⁻¹.", "The remaining notes are on the crystal's structure and ground state.", "The crystal lies 121 meV per atom above another structure of this formula, one from the Materials Project in space group Pnma.", "Without spin–orbit coupling, a wide gap in r²SCAN of an oxide of Bi is typically within about 10% of the measured edge of absorption."]}, "run_times": {"this_property": ["HSE06 single point (18 atoms, 16 k-points): 25 s on 16 vCPUs (Intel Xeon).", "HSE06 DFPT permittivity and Born charges with their ground state (18 atoms, 16 k-points): 28 min on 16 vCPUs (Intel Xeon).", "r²SCAN DFPT permittivity and Born charges with their ground state (18 atoms, 16 k-points): 1.7 min on 16 vCPUs (Intel Xeon).", "r²SCAN DFPT permittivity and Born charges with their ground state (18 atoms, 72 k-points, further k-points of its own for the field's response): 17 s on 16 vCPUs (AMD EPYC).", "Together these used 8.1 vCPU-hours."]}}